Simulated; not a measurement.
{"guest": "P", "face": "Ir(211)", "about": "P on the face and between the atoms under it. That bears on whether it gathers at the face of a growing film of Ir, or is buried in it. The face was cut from the crystal with a = 3.86 Å. It has (111) terraces three atoms wide, between (100) steps.", "coverage": "1 P atom in the cell, or 1.4 on each nm²", "method": "Plane-wave PAW DFT in VASP 6.6.1, with its usual datasets at 450 eV. rev-vdW-DF2 made the structures, from the proposals of the learned potential PET-MAD. RPBE, BEEF-vdW and r²SCAN+rVV10 are single points on those, with all lengths scaled to each one's own lattice. The face is an ideal one, in a small cell with no other defect, and energies are electronic unless they say otherwise. The slab is Ir56, 10.1 Å thick with its lowest 16 atoms held, in a cell of 0.73 nm² by 23.7 Å. Its k-mesh is 3×3 for structures and 4×4 shifted for energies, which are extrapolated from a Gaussian smearing of 0.2 eV, and have a dipole correction. The slab's runs have no spin, and each state was tested for a magnet from one start in rev-vdW-DF2. Against rev-vdW-DF2's, lengths are +0.7% in RPBE, +0.6% in BEEF-vdW, -0.4% in r²SCAN+rVV10. A depth is measured from the surface that a ball of radius 4 Å traces as it rolls over the film's nuclei. An atom is on the face where that is negative, shallow down to 2.15 Å, and deep from there to 4.3 Å.", "search": "PET-MAD relaxed 186 starts of the atom, on the face and under it, and found 14 minima that leave the other atoms on their sites. DFT relaxed the lowest few of each zone. A zone's state is the lowest that ended there. Any structure in which whole planes of the film had slid was set aside, even if lower, since these values are for the unfaulted film. PET-MAD then tried 96 bands between near minima, and 48 pushes of the atom. A top is the highest saddle that DFT converged on the lowest route that was found between two states, and was followed down on both sides. A route may begin at any site on the face whose depth is less than −0.8 Å, since moves along the face are taken to be easier. A lower state or route may exist, and a hop this near the face needn't have the bulk's barrier. Last, as a test, each buried state with a film atom over 0.6 Å off its clean site was shaken at random, by about 0.08 Å an atom, and relaxed again. One such shake can miss an unstable state.", "known_errors": ["Our check against measurements, mostly quoted ones, had only lone atoms in pure metals, with no halogen and only two on a lattice site. It added the interstitials' zero-point energies. For the deepest H's energy against the enthalpy of solution in the bulk, in 14 cases (H), rev-vdW-DF2 was off by a mean 0.11 eV (24% of their mean size), and by 21% in the changes between them, which met our mark. The first figure is 42% in RPBE, 52% in BEEF-vdW and 23% in r²SCAN+rVV10. For the face's state against the deepest, beside the enthalpy of segregation, in 15 cases (C, S, Si and H), rev-vdW-DF2 was off by a mean 0.29 eV (23% of their mean size), and by 56% in the changes between them, which missed our mark. The first figure is 25% in RPBE, 25% in BEEF-vdW and 30% in r²SCAN+rVV10. Those on a lattice site were off by 0.70 eV (50%) and 0.75 eV (79%), against measurements that we had marked beforehand as weak.", "For the barriers against measured ones, most of which are of diffusion in the bulk and were set beside the inner hop's, in 15 cases (C, H, N and O), rev-vdW-DF2 was off by a mean 0.24 eV (18% of their mean size), and by 34% in the changes between them, which missed our mark. The first figure is 17% in RPBE, 19% in BEEF-vdW and 19% in r²SCAN+rVV10.", "In random samples, the differences between a case's states and tops moved by a mean 0.01 eV (1% of their mean size) and at most 0.10 eV, in 174 cases, with two more k-points each way in rev-vdW-DF2. Lone atoms' formation energies then moved by a mean 0.01 eV (1% of their mean size) and at most 0.14 eV, in 171 cases. The Bader charges' grid wasn't tested.", "Our DFT code, a second code with its own datasets, differed on the energies between states and tops by a mean 0.02 eV (1% of their mean size) and at most 0.14 eV, in 122 cases, and in r²SCAN+rVV10 by a mean 0.02 eV (1% of their mean size) and at most 0.15 eV, in 122 cases. It didn't repeat the formation energies.", "On lattice sites, a larger slab moved those differences in rev-vdW-DF2 by a mean 0.11 eV (13% of their mean size) and at most 0.53 eV, in 18 cases, and the formation energies by a mean 0.09 eV (5% of their mean size) and at most 0.59 eV, in 20 cases.", "Between the atoms, a larger slab moved those differences in rev-vdW-DF2 by a mean 0.08 eV (4% of their mean size) and at most 0.37 eV, in 9 cases, and the formation energies by a mean 0.05 eV (4% of their mean size) and at most 0.20 eV, in 9 cases.", "With three times the starts, on the same potential, 1 of 119 states and 1 of 15 tops were new or over 0.05 eV lower."], "states": {"on the face": {"formation_energy_eV": {"from": "PH3 less 3/2 H2, in the gas", "rev-vdW-DF2": -2.81, "RPBE": -2.26, "BEEF-vdW": -2.55, "r²SCAN+rVV10": -2.87, "range": "0.61 eV, 23% of their mean size", "signs": "agree"}, "in_rev-vdW-DF2": {"depth_Å": -1.66, "height_over_the_clean_face's_outermost_atoms_Å": 0.57, "nearest_neighbours_Å": {"Ir": [2.42, 2.42, 2.43, 2.43, 2.87]}, "bader_charge_e": 0.12, "largest_move_of_a_film_atom_Å": 0.06, "strain_energy_of_the_film_without_its_guests_on_the_structures_mesh_eV": 0.06, "wavenumbers_cm-1": "185 227 295", "it_and_its_neighbours_Å": "P 0.00 0.00 0.57; Ir -0.58 -1.31 -1.38; Ir 1.17 0.83 -1.38; Ir -0.62 2.28 0.03; Ir -2.36 0.15 0.03; Ir 2.01 -1.64 -0.65"}}, "shallow": {"formation_energy_eV": {"from": "PH3 less 3/2 H2, in the gas", "rev-vdW-DF2": -0.05, "RPBE": 0.22, "BEEF-vdW": 0.01, "r²SCAN+rVV10": -0.22, "range": "0.44 eV, 352% of their mean size", "signs": "differ"}, "energy_over_that_on_the_face_eV": {"rev-vdW-DF2": 2.76, "RPBE": 2.47, "BEEF-vdW": 2.56, "r²SCAN+rVV10": 2.65, "range": "0.29 eV, 11% of their mean size", "signs": "agree"}, "in_rev-vdW-DF2": {"depth_Å": 0.95, "height_over_the_clean_face's_outermost_atoms_Å": -1.41, "nearest_neighbours_Å": {"Ir": [2.22, 2.22, 2.3, 2.38, 2.39]}, "bader_charge_e": 0.52, "largest_move_of_a_film_atom_Å": 1.38, "strain_energy_of_the_film_without_its_guests_on_the_structures_mesh_eV": 3.84, "wavenumbers_cm-1": "261 377 435", "it_and_its_neighbours_Å": "P 0.00 0.00 -1.41; Ir 1.17 1.30 -0.04; Ir -1.04 -1.40 -0.04; Ir 0.04 -0.03 -3.72; Ir -1.73 1.41 -2.25; Ir 1.73 -1.41 -0.57"}}, "deep": {"formation_energy_eV": {"from": "PH3 less 3/2 H2, in the gas", "rev-vdW-DF2": 2.79, "RPBE": 2.91, "BEEF-vdW": 2.53, "r²SCAN+rVV10": 2.92, "range": "0.39 eV, 14% of their mean size", "signs": "agree"}, "energy_over_that_on_the_face_eV": {"rev-vdW-DF2": 5.6, "RPBE": 5.17, "BEEF-vdW": 5.07, "r²SCAN+rVV10": 5.79, "range": "0.72 eV, 13% of their mean size", "signs": "agree"}, "in_rev-vdW-DF2": {"depth_Å": 3.11, "height_over_the_clean_face's_outermost_atoms_Å": -3.6, "nearest_neighbours_Å": {"Ir": [2.19, 2.19, 2.2, 2.2, 2.2, 2.26]}, "bader_charge_e": 0.65, "largest_move_of_a_film_atom_Å": 0.49, "strain_energy_of_the_film_without_its_guests_on_the_structures_mesh_eV": 3.26, "wavenumbers_cm-1": "450 487 509", "it_and_its_neighbours_Å": "P 0.00 0.00 -3.60; Ir -0.08 2.04 -2.80; Ir -2.02 -0.33 -2.80; Ir 1.86 0.44 -4.67; Ir -0.06 -1.92 -4.67; Ir 0.97 -0.80 -1.79; Ir -0.99 0.81 -5.46"}}}, "barriers": {"rates": "By transition-state theory for one atom, at kT/h over the highest in free energy of the top and the two states, with no tunnelling or count of equivalent paths. Only that atom vibrates, harmonically and as in rev-vdW-DF2, with modes under 50 cm⁻¹ raised to that. At a top it has the two modes across its own motion.", "°C": [200, 300, 400], "from the face to the shallow state": {"route": "PET-MAD's route has 3 saddles, of which DFT tried the highest 2.", "inward": {"barrier_eV": {"rev-vdW-DF2": 2.87, "RPBE": 2.62, "BEEF-vdW": 2.65, "r²SCAN+rVV10": 2.86, "range": "0.25 eV, 9% of their mean size"}, "rev-vdW-DF2_zero_point_change_to_the_top_eV": 0.0, "rev-vdW-DF2_prefactor_at_300_°C_per_s": "3.0e+12", "log10_rate_constant_per_s": {"rev-vdW-DF2": [-18.2, -12.8, -9.1], "RPBE": [-15.5, -10.6, -7.2], "BEEF-vdW": [-15.8, -10.9, -7.4], "r²SCAN+rVV10": [-18.0, -12.6, -8.9], "range": [2.7, 2.2, 1.9]}}, "outward": {"barrier_eV": {"rev-vdW-DF2": 0.11, "RPBE": 0.15, "BEEF-vdW": 0.1, "r²SCAN+rVV10": 0.2, "range": "0.10 eV, 71% of their mean size"}, "rev-vdW-DF2_zero_point_change_to_the_top_eV": -0.02, "rev-vdW-DF2_prefactor_at_300_°C_per_s": "6.9e+12", "log10_rate_constant_per_s": {"rev-vdW-DF2": [11.8, 12.0, 12.2], "RPBE": [11.5, 11.7, 11.9], "BEEF-vdW": [12.0, 12.2, 12.3], "r²SCAN+rVV10": [10.9, 11.3, 11.5], "range": [1.1, 0.9, 0.8]}}, "top_in_rev-vdW-DF2": {"depth_Å": 0.78, "height_over_the_clean_face's_outermost_atoms_Å": -1.54, "nearest_neighbours_Å": {"Ir": [2.2, 2.25, 2.29, 2.37, 2.41]}, "bader_charge_e": 0.46, "largest_move_of_a_film_atom_Å": 1.53, "strain_energy_of_the_film_without_its_guests_on_the_structures_mesh_eV": 3.24, "wavenumbers_cm-1": "286 432", "it_and_its_neighbours_Å": "P 0.00 0.00 -1.54; Ir -1.00 -1.15 0.06; Ir 1.22 1.69 -0.68; Ir 0.21 0.32 -3.80; Ir 1.91 -1.04 -0.59; Ir -1.52 1.74 -2.22"}, "minima_on_its_two_sides_in_rev-vdW-DF2": {"outer": {"is": "with one of the film's atoms moved by over 1.5 Å", "depth_Å": 0.62, "eV_against_the_top_on_the_structures_mesh": -0.25}, "inner": {"is": "shallow", "depth_Å": 0.95, "eV_against_the_top_on_the_structures_mesh": -0.09}}}, "from the shallow state to the deep state": {"route": "PET-MAD's route has 7 saddles, of which DFT tried the highest 3. DFT tried the tops of 3 routes.", "inward": {"no_single_barrier_or_rate": "On PET-MAD the route passes a minimum 0.4 eV under this state, at a depth of -0.4 Å, from which it has to climb 3.1 eV. If it is that deep, it would hold the atom, and the top's height wouldn't give the time that this way takes.", "top_over_this_state_eV": {"rev-vdW-DF2": 2.95, "RPBE": 2.79, "BEEF-vdW": 2.64, "r²SCAN+rVV10": 3.21, "range": "0.57 eV, 20% of their mean size"}}, "outward": {"no_single_barrier_or_rate": "In rev-vdW-DF2 on the structures' mesh, the route passes a minimum 0.64 eV under this state, at a depth of 2.8 Å, from which it has to climb 0.45 eV. That minimum would hold the atom, and the top's height wouldn't give the time that this way takes.", "top_over_this_state_eV": {"rev-vdW-DF2": 0.11, "RPBE": 0.1, "BEEF-vdW": 0.13, "r²SCAN+rVV10": 0.08, "range": "0.05 eV, 48% of their mean size"}}, "top_in_rev-vdW-DF2": {"depth_Å": 3.0, "height_over_the_clean_face's_outermost_atoms_Å": -3.51, "nearest_neighbours_Å": {"Ir": [2.17, 2.19, 2.22, 2.22, 2.26, 2.36]}, "bader_charge_e": 0.6, "largest_move_of_a_film_atom_Å": 0.69, "strain_energy_of_the_film_without_its_guests_on_the_structures_mesh_eV": 3.88, "wavenumbers_cm-1": "437 495", "it_and_its_neighbours_Å": "P 0.00 0.00 -3.51; Ir -0.26 1.94 -2.58; Ir 1.84 0.10 -4.69; Ir 0.91 -1.19 -1.88; Ir -1.99 -0.69 -2.83; Ir -1.02 0.47 -5.47; Ir -0.09 -2.10 -4.60"}, "minima_on_its_two_sides_in_rev-vdW-DF2": {"outer": {"is": "with one of the film's atoms moved by over 1.5 Å", "depth_Å": 2.8, "eV_against_the_top_on_the_structures_mesh": -0.75}, "inner": {"is": "deep", "depth_Å": 3.11, "eV_against_the_top_on_the_structures_mesh": -0.11}}}}, "doubts": ["Some of these results are doubtful; see the notes after them."], "notes_on_the_results": {"doubts": ["The shallow state has one of the film's atoms 1.4 Å off its site, so its energy includes that rearrangement.", "The shallow state isn't the lowest that was found. A structure with one of the film's atoms moved by over 1.5 Å lies 0.16 eV lower, in rev-vdW-DF2 on the structures' mesh, and such structures weren't sought for themselves.", "The deep state isn't the lowest that was found. A structure with one of the film's atoms moved by over 1.5 Å lies 1.15 eV lower, in rev-vdW-DF2 on the structures' mesh, and such structures weren't sought for themselves."]}, "run_times": ["rev-vdW-DF2 single points on a crystal at several volumes in VASP (1 atoms): 359 s on 16 vCPUs (AMD EPYC).", "RPBE single points on a crystal at several volumes in VASP (1 atoms): 35 s on 16 vCPUs (AMD EPYC).", "BEEF-vdW single points on a crystal at several volumes in VASP (1 atoms): 226 s on 16 vCPUs (Intel Xeon).", "r²SCAN+rVV10 single points on a crystal at several volumes in VASP (1 atoms): 80 s on 16 vCPUs (AMD EPYC).", "a search with the learned potential PET-MAD, 6 runs (56 to 57 atoms): 25 to 5,328 s each on 16 vCPUs (AMD EPYC, Intel Xeon).", "rev-vdW-DF2 relaxation of a slab in VASP, with the learned potential PET-MAD choosing the steps, 18 runs (56 to 57 atoms): 529 to 2,132 s each on 16 vCPUs (AMD EPYC, Intel Xeon).", "rev-vdW-DF2 single point on a slab in VASP, with Bader's charges by critic2, 7 runs (56 to 57 atoms): 586 to 907 s each on 16 vCPUs (AMD EPYC, Intel Xeon).", "RPBE, BEEF-vdW and r²SCAN+rVV10 single points on a slab in VASP, 6 runs (56 to 57 atoms): 2,697 to 3,935 s each on 16 vCPUs (AMD EPYC, Intel Xeon).", "rev-vdW-DF2 test for spin in VASP (56 atoms): 1,859 s on 16 vCPUs (AMD EPYC).", "rev-vdW-DF2 test for spin, force constants of a guest, and single point without it in VASP, 5 runs (57 atoms): 1,985 to 3,298 s each on 16 vCPUs (AMD EPYC, Intel Xeon).", "rev-vdW-DF2 search for a saddle in VASP, with the learned potential PET-MAD choosing the steps, 8 runs (57 atoms): 1,066 to 4,812 s each on 16 vCPUs (AMD EPYC, Intel Xeon).", "rev-vdW-DF2 relaxations from a saddle's two sides in VASP, with the learned potential PET-MAD choosing the steps, 3 runs (57 atoms): 2,691 to 3,161 s each on 16 vCPUs (AMD EPYC, Intel Xeon).", "rev-vdW-DF2 band between two minima in VASP, with the learned potential PET-MAD choosing the steps (57 atoms): 24,952 s on 32 vCPUs (AMD EPYC).", "rev-vdW-DF2 relaxation of a molecule, and its single points in four functionals, in VASP, 2 runs (2 to 4 atoms): 132 to 197 s each on 16 vCPUs (AMD EPYC)."]}